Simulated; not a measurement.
{"material": "amorphous Si₀.₉B₀.₁O₁.₉₅ on InAs", "family": "amorphous insulators on silicon, germanium and other cubic channels", "design": {"channel": "InAs", "host": "Si", "guest": "B", "share": 0.1, "nitrogen": 0}, "what": "one periodic stack of amorphous Si₀.₉B₀.₁O₁.₉₅ and InAs(001), with two interfaces", "formula": "In48As40B6O127Si53", "method": "A stack is periodic, with two abrupt interfaces on InAs(001), and has no native oxide, interlayer, hydrogen or fixed charge. Both of the channel's faces end in In. The insulator has just enough extra anions to take the electrons of the faces' cut bonds. The insulator was melted and quenched between the faces by the learned potential PET-MAD, with every mass set to 25 u, under restraints that keep the channel whole, its back bonds free of anions, the anions apart and the film unpolarised. Then r²SCAN relaxed it for up to about eight steps at one k-point, with the channel's inner planes held, and lined up the two sides by the potentials at their atoms. The insulator's edges are medians over 6 cells of the glass alone, which PET-MAD quenched and r²SCAN relaxed. They are from PBE0 with 1/ε∞ of exact exchange, in one snapshot of PET-MAD's zero-point and 300 K vibrations. The channel's edges are HSE06's at r²SCAN's lattice, with the valence edge raised as spin–orbit coupling raises r²SCAN's. The code is our DFT code, but for the channel's lattice and spin–orbit shift and the glass's ε∞, which are VASP's.", "check_against_measurements": {"summary": "This method failed its check, against internal photoemission from one group on 12 channels and photoemission from seven groups on silicon. Between channels, a change in the insulator's conduction edge over the channel's valence edge was 0.68 eV off (root mean square), where 0.5 was allowed and predicting no change gives 0.70. A change of insulator was 0.69 eV off for electrons, against 0.64, and 0.87 for holes, against 0.92. Without silica, both were about twice as far off as predicting no change. Against internal photoemission, the conduction edges of insulators other than silica lay 0.5 eV too low on silicon, on average, and 0.5 eV too high on germanium. Barriers for holes were 0.7 eV too high on average, and Al₂O₃'s and HfO₂'s on silicon 0.9 to 2.3 eV too high. Nine of the alloy channels weren't compared, SiGe among them. The channel's gap, which the barrier for electrons subtracts, is unchecked, as are the density, the permittivity and the bonds.", "properties": {}}, "caveats": ["The potential feels no long-range field, and it sets where the ions near the interface end up, and so the interface's dipole. Melting eight pairs again in r²SCAN moved their mean barriers by up to 0.7 eV, and the standard errors leave that out.", "A stack has a gap if r²SCAN gives it over 0.3 eV at its one k-point. The others are averaged in, and the mean is unsound if they are the majority.", "By our own rule, a cell is partly crystallised if its cations' strongest Bragg peak is over half a perfect crystal's. Glassy ones have 0.15 to 0.4 of it, and some lie between.", "The hybrid's gaps of these glasses can miss those of real films by about 2 eV either way. Silica's is 9.9 eV against a measured 8.9 (Afanas'ev and Stesmans, 2000)."], "this_stack": {"electron_barrier_ev": 5.11, "hole_barrier_ev": 4.674, "r2scan_gap_at_one_k_point_ev": 1.351}, "mean_of_all_stacks": {"electron_barrier_ev": 5.255, "hole_barrier_ev": 4.529, "percent_with_a_gap": 80.0}, "partly_crystallised": false, "strongest_bragg_peak_of_the_cations": 0.148, "mean_atom_of_the_channel_faces": {"bonds_to_insulator_anions": 2.375, "bonds_to_insulator_cations": 0.375, "bonds_along_the_face": 0.0, "share_with_under_four_bonds": 0.0}, "largest_force_left_ev_angstrom": 0.064, "quench_ps": 13.8, "structure_from_learned_potential": {"lattice_angstrom": [[12.219, 0.0, 0.0], [0.0, 12.219, 0.0], [0.0, 0.0, 34.633]], "sites_fractional": [["In", 0.914, 0.0062, 0.4508], ["In", 0.2442, 0.2834, 0.4429], ["In", 0.0001, 0.5264, 0.4387], ["In", 0.2542, 0.7759, 0.4187], ["In", 0.4818, 0.0072, 0.4382], ["In", 0.7245, 0.2144, 0.4498], ["In", 0.5082, 0.497, 0.441], ["In", 0.7301, 0.7396, 0.4257], ["As", 0.1207, 0.3929, 0.3959], ["As", 0.3517, 0.1306, 0.397], ["As", 0.0992, 0.8989, 0.3975], ["As", 0.3783, 0.6174, 0.3954], ["As", 0.6325, 0.3676, 0.3994], ["As", 0.8646, 0.1376, 0.396], ["As", 0.6116, 0.8867, 0.3926], ["As", 0.8735, 0.627, 0.3888], ["In", 0.0031, 0.2541, 0.3533], ["In", 0.2417, 0.9973, 0.3519], ["In", 0.0047, 0.7578, 0.3512], ["In", 0.2508, 0.4993, 0.3504], ["In", 0.4965, 0.2489, 0.3553], ["In", 0.7519, 0.0021, 0.3515], ["In", 0.4993, 0.7486, 0.3508], ["In", 0.7453, 0.4921, 0.3521], ["As", 0.125, 0.125, 0.3087], ["As", 0.375, 0.375, 0.3087], ["As", 0.125, 0.625, 0.3087], ["As", 0.375, 0.875, 0.3087], ["As", 0.625, 0.125, 0.3087], ["As", 0.875, 0.375, 0.3087], ["As", 0.625, 0.625, 0.3087], ["As", 0.875, 0.875, 0.3087], ["In", 0.0, 0.0, 0.2646], ["In", 0.25, 0.25, 0.2646], ["In", 0.0, 0.5, 0.2646], ["In", 0.25, 0.75, 0.2646], ["In", 0.5, 0.0, 0.2646], ["In", 0.75, 0.25, 0.2646], ["In", 0.5, 0.5, 0.2646], ["In", 0.75, 0.75, 0.2646], ["As", 0.125, 0.375, 0.2205], ["As", 0.375, 0.125, 0.2205], ["As", 0.125, 0.875, 0.2205], ["As", 0.375, 0.625, 0.2205], ["As", 0.625, 0.375, 0.2205], ["As", 0.875, 0.125, 0.2205], ["As", 0.625, 0.875, 0.2205], ["As", 0.875, 0.625, 0.2205], ["In", 0.0, 0.25, 0.1764], ["In", 0.25, 0.0, 0.1764], ["In", 0.0, 0.75, 0.1764], ["In", 0.25, 0.5, 0.1764], ["In", 0.5, 0.25, 0.1764], ["In", 0.75, 0.0, 0.1764], ["In", 0.5, 0.75, 0.1764], ["In", 0.75, 0.5, 0.1764], ["As", 0.125, 0.125, 0.1323], ["As", 0.375, 0.375, 0.1323], ["As", 0.125, 0.625, 0.1323], ["As", 0.375, 0.875, 0.1323], ["As", 0.625, 0.125, 0.1323], ["As", 0.875, 0.375, 0.1323], ["As", 0.625, 0.625, 0.1323], ["As", 0.875, 0.875, 0.1323], ["In", 0.0024, 0.9985, 0.0883], ["In", 0.2512, 0.2483, 0.0877], ["In", 0.0041, 0.4997, 0.0873], ["In", 0.2464, 0.7536, 0.0881], ["In", 0.5006, 0.9985, 0.0867], ["In", 0.7504, 0.2507, 0.0922], ["In", 0.492, 0.5061, 0.0901], ["In", 0.7501, 0.7522, 0.0891], ["As", 0.1335, 0.3777, 0.0415], ["As", 0.3816, 0.1304, 0.0424], ["As", 0.1249, 0.8766, 0.044], ["As", 0.374, 0.6306, 0.045], ["As", 0.6108, 0.3621, 0.0532], ["As", 0.8751, 0.1322, 0.0501], ["As", 0.623, 0.8648, 0.0422], ["As", 0.8878, 0.6407, 0.0444], ["In", 0.9931, 0.2532, 0.0044], ["In", 0.2476, 0.0086, 0.0025], ["In", 0.022, 0.7497, 0.9937], ["In", 0.2828, 0.488, 0.9992], ["In", 0.5125, 0.2487, 0.9961], ["In", 0.756, 0.0016, 0.008], ["In", 0.5045, 0.735, 0.9963], ["In", 0.7393, 0.5051, 0.0235], ["O", 0.6441, 0.101, 0.9809], ["O", 0.0662, 0.929, 0.5698], ["O", 0.9755, 0.5937, 0.7969], ["O", 0.673, 0.0575, 0.5424], ["O", 0.2032, 0.2032, 0.6931], ["Si", 0.9652, 0.3897, 0.5697], ["O", 0.478, 0.9415, 0.5906], ["O", 0.9317, 0.3998, 0.8238], ["O", 0.8101, 0.9659, 0.9269], ["O", 0.7998, 0.2358, 0.6716], ["Si", 0.6076, 0.4445, 0.7427], ["O", 0.6532, 0.5688, 0.7392], ["O", 0.8256, 0.8571, 0.8106], ["Si", 0.7754, 0.4359, 0.6273], ["Si", 0.562, 0.908, 0.7239], ["Si", 0.7102, 0.2206, 0.6374], ["Si", 0.4189, 0.9272, 0.8397], ["O", 0.3868, 0.8541, 0.4515], ["Si", 0.2327, 0.3083, 0.6671], ["Si", 0.9283, 0.9275, 0.9451], ["O", 0.4358, 0.7827, 0.9462], ["O", 0.2433, 0.5748, 0.5131], ["B", 0.3409, 0.4839, 0.8306], ["Si", 0.1523, 0.5974, 0.9394], ["O", 0.6928, 0.8145, 0.8588], ["O", 0.3652, 0.1717, 0.4965], ["Si", 0.3625, 0.5931, 0.532], ["O", 0.103, 0.5134, 0.8506], ["O", 0.4219, 0.5229, 0.6531], ["Si", 0.9635, 0.9506, 0.5413], ["Si", 0.5805, 0.0903, 0.939], ["O", 0.3075, 0.2594, 0.6321], ["Si", 0.0661, 0.6885, 0.7883], ["O", 0.1922, 0.141, 0.5266], ["O", 0.2955, 0.3975, 0.6937], ["O", 0.9178, 0.2186, 0.8664], ["B", 0.7526, 0.0094, 0.8965], ["O", 0.2276, 0.7696, 0.4827], ["Si", 0.8821, 0.2784, 0.826], ["O", 0.2423, 0.0352, 0.743], ["O", 0.4459, 0.9494, 0.7407], ["O", 0.2889, 0.4079, 0.8079], ["O", 0.4384, 0.461, 0.8476], ["O", 0.696, 0.9665, 0.6117], ["Si", 0.1403, 0.8254, 0.5801], ["O", 0.3562, 0.1766, 0.8776], ["B", 0.1154, 0.4631, 0.6249], ["B", 0.2447, 0.1884, 0.8753], ["O", 0.175, 0.7183, 0.6889], ["O", 0.5003, 0.83, 0.8262], ["O", 0.7172, 0.4782, 0.5034], ["O", 0.5364, 0.3067, 0.5172], ["Si", 0.4117, 0.6147, 0.6197], ["Si", 0.7505, 0.0481, 0.5798], ["O", 0.6445, 0.3917, 0.9613], ["O", 0.0241, 0.2768, 0.5548], ["O", 0.9919, 0.208, 0.9401], ["Si", 0.8716, 0.8238, 0.7686], ["Si", 0.9216, 0.275, 0.9077], ["Si", 0.5364, 0.5188, 0.8722], ["O", 0.553, 0.6477, 0.865], ["O", 0.1662, 0.5556, 0.6383], ["Si", 0.6675, 0.693, 0.754], ["O", 0.3372, 0.6036, 0.7189], ["Si", 0.7747, 0.386, 0.9529], ["O", 0.1986, 0.2386, 0.8438], ["O", 0.2279, 0.3223, 0.5618], ["B", 0.3036, 0.1485, 0.5291], ["O", 0.6136, 0.6301, 0.4645], ["O", 0.3586, 0.5777, 0.5781], ["O", 0.9144, 0.444, 0.531], ["O", 0.8431, 0.3722, 0.9927], ["Si", 0.7797, 0.0098, 0.7259], ["Si", 0.632, 0.344, 0.8274], ["O", 0.7942, 0.7302, 0.7495], ["O", 0.5075, 0.9801, 0.9366], ["Si", 0.175, 0.1492, 0.7349], ["O", 0.3805, 0.2081, 0.8038], ["O", 0.803, 0.675, 0.4918], ["O", 0.3463, 0.9202, 0.5239], ["Si", 0.0921, 0.1124, 0.9365], ["O", 0.129, 0.3666, 0.6451], ["O", 0.166, 0.6691, 0.9783], ["O", 0.5362, 0.6499, 0.6084], ["O", 0.1354, 0.7327, 0.5466], ["Si", 0.2434, 0.6961, 0.7281], ["O", 0.5951, 0.5842, 0.9856], ["B", 0.7682, 0.8849, 0.8426], ["O", 0.6167, 0.1341, 0.6514], ["Si", 0.371, 0.9224, 0.5701], ["O", 0.668, 0.0785, 0.9032], ["O", 0.2203, 0.4857, 0.945], ["Si", 0.5013, 0.4033, 0.5463], ["Si", 0.4469, 0.1703, 0.8423], ["O", 0.8653, 0.3785, 0.5996], ["Si", 0.9323, 0.1943, 0.7476], ["O", 0.798, 0.2852, 0.9242], ["O", 0.6962, 0.3646, 0.7223], ["O", 0.8731, 0.9268, 0.7401], ["O", 0.9404, 0.2069, 0.7937], ["O", 0.3746, 0.8983, 0.8825], ["O", 0.7643, 0.1682, 0.599], ["Si", 0.5431, 0.4815, 0.9613], ["O", 0.4459, 0.4973, 0.517], ["O", 0.6605, 0.9783, 0.7443], ["O", 0.4892, 0.4458, 0.7212], ["O", 0.6551, 0.6504, 0.5448], ["O", 0.9062, 0.5704, 0.8701], ["Si", 0.1395, 0.2658, 0.5317], ["O", 0.7896, 0.2776, 0.499], ["O", 0.1437, 0.3187, 0.4894], ["O", 0.9989, 0.7901, 0.7714], ["Si", 0.2669, 0.2767, 0.8051], ["O", 0.294, 0.9514, 0.9506], ["O", 0.544, 0.9677, 0.49], ["Si", 0.8316, 0.8038, 0.4987], ["Si", 0.5959, 0.7456, 0.8379], ["O", 0.5519, 0.1785, 0.457], ["O", 0.1133, 0.761, 0.6194], ["Si", 0.9776, 0.5174, 0.8348], ["Si", 0.4689, 0.2504, 0.4822], ["Si", 0.4005, 0.902, 0.9296], ["O", 0.1281, 0.7178, 0.8287], ["O", 0.8202, 0.1282, 0.7396], ["O", 0.4273, 0.3506, 0.5795], ["Si", 0.8098, 0.3425, 0.6994], ["O", 0.9744, 0.3951, 0.9068], ["O", 0.7511, 0.2877, 0.8223], ["O", 0.0583, 0.6359, 0.4786], ["O", 0.9109, 0.9538, 0.9907], ["O", 0.0176, 0.58, 0.9379], ["Si", 0.6306, 0.5846, 0.5846], ["O", 0.9263, 0.8249, 0.5294], ["O", 0.4068, 0.7133, 0.5172], ["Si", 0.323, 0.9355, 0.7581], ["O", 0.8699, 0.0062, 0.5671], ["O", 0.3268, 0.9376, 0.8054], ["Si", 0.3269, 0.2688, 0.5867], ["O", 0.593, 0.4651, 0.57], ["O", 0.3517, 0.1496, 0.5653], ["O", 0.1889, 0.6574, 0.8993], ["O", 0.7435, 0.0465, 0.4697], ["O", 0.4433, 0.4171, 0.983], ["O", 0.9582, 0.8005, 0.9421], ["O", 0.8281, 0.4475, 0.6705], ["O", 0.6397, 0.6888, 0.7993], ["O", 0.1769, 0.1498, 0.9039], ["O", 0.674, 0.3473, 0.6292], ["O", 0.5519, 0.2499, 0.8446], ["Si", 0.6554, 0.0046, 0.654], ["O", 0.9121, 0.315, 0.7278], ["O", 0.8793, 0.4272, 0.4559], ["Si", 0.193, 0.6841, 0.6449], ["O", 0.7851, 0.9837, 0.8596], ["O", 0.5857, 0.7783, 0.732], ["O", 0.1319, 0.1233, 0.9808], ["O", 0.0276, 0.0015, 0.9261], ["O", 0.7346, 0.5554, 0.6119], ["O", 0.9906, 0.0156, 0.5024], ["O", 0.5113, 0.5101, 0.9178], ["O", 0.7213, 0.8663, 0.5115], ["O", 0.3234, 0.7036, 0.635], ["O", 0.8606, 0.8413, 0.4546], ["O", 0.4846, 0.0437, 0.8403], ["O", 0.5079, 0.2002, 0.9398], ["O", 0.0428, 0.1316, 0.7343], ["O", 0.7675, 0.0017, 0.6797], ["O", 0.593, 0.3975, 0.7864], ["Si", 0.3858, 0.4942, 0.6975], ["Si", 0.352, 0.8175, 0.4944], ["Si", 0.6918, 0.6067, 0.5023], ["O", 0.2985, 0.586, 0.8366], ["O", 0.4053, 0.348, 0.4583], ["Si", 0.1546, 0.6732, 0.5057], ["Si", 0.9268, 0.5193, 0.9125], ["O", 0.2848, 0.8138, 0.744], ["O", 0.6403, 0.4436, 0.859], ["O", 0.5665, 0.9315, 0.6773], ["O", 0.1578, 0.6445, 0.7586], ["Si", 0.667, 0.9872, 0.5029], ["O", 0.2607, 0.8778, 0.5884], ["Si", 0.8287, 0.4023, 0.4975], ["O", 0.81, 0.5051, 0.9348], ["O", 0.0543, 0.4681, 0.5917], ["O", 0.1999, 0.2435, 0.767], ["Si", 0.1818, 0.6212, 0.8548]]}, "structure_after_r2scan": {"lattice_angstrom": [[12.219, 0.0, 0.0], [0.0, 12.219, 0.0], [0.0, 0.0, 34.633]], "sites_fractional": [["In", 0.9196, 0.0014, 0.4529], ["In", 0.2498, 0.2785, 0.4432], ["In", 0.0068, 0.5224, 0.4415], ["In", 0.2569, 0.7736, 0.4213], ["In", 0.4877, 0.0023, 0.439], ["In", 0.7299, 0.2092, 0.4508], ["In", 0.5119, 0.4952, 0.4429], ["In", 0.736, 0.737, 0.4273], ["As", 0.1253, 0.3912, 0.3969], ["As", 0.3558, 0.127, 0.398], ["As", 0.1026, 0.8963, 0.3989], ["As", 0.3806, 0.6161, 0.3973], ["As", 0.6362, 0.3667, 0.4006], ["As", 0.8704, 0.1339, 0.3973], ["As", 0.6176, 0.8838, 0.3934], ["As", 0.8794, 0.6232, 0.3909], ["In", 0.0041, 0.255, 0.354], ["In", 0.2423, 0.997, 0.3525], ["In", 0.0048, 0.7576, 0.352], ["In", 0.2526, 0.5009, 0.3509], ["In", 0.4981, 0.2504, 0.3562], ["In", 0.7543, 0.0033, 0.352], ["In", 0.5001, 0.7489, 0.3517], ["In", 0.7472, 0.4934, 0.353], ["As", 0.125, 0.125, 0.3087], ["As", 0.375, 0.375, 0.3087], ["As", 0.125, 0.625, 0.3087], ["As", 0.375, 0.875, 0.3087], ["As", 0.625, 0.125, 0.3087], ["As", 0.875, 0.375, 0.3087], ["As", 0.625, 0.625, 0.3087], ["As", 0.875, 0.875, 0.3087], ["In", 0.0, 0.0, 0.2646], ["In", 0.25, 0.25, 0.2646], ["In", 0.0, 0.5, 0.2646], ["In", 0.25, 0.75, 0.2646], ["In", 0.5, 0.0, 0.2646], ["In", 0.75, 0.25, 0.2646], ["In", 0.5, 0.5, 0.2646], ["In", 0.75, 0.75, 0.2646], ["As", 0.125, 0.375, 0.2205], ["As", 0.375, 0.125, 0.2205], ["As", 0.125, 0.875, 0.2205], ["As", 0.375, 0.625, 0.2205], ["As", 0.625, 0.375, 0.2205], ["As", 0.875, 0.125, 0.2205], ["As", 0.625, 0.875, 0.2205], ["As", 0.875, 0.625, 0.2205], ["In", 0.0, 0.25, 0.1764], ["In", 0.25, 0.0, 0.1764], ["In", 0.0, 0.75, 0.1764], ["In", 0.25, 0.5, 0.1764], ["In", 0.5, 0.25, 0.1764], ["In", 0.75, 0.0, 0.1764], ["In", 0.5, 0.75, 0.1764], ["In", 0.75, 0.5, 0.1764], ["As", 0.125, 0.125, 0.1323], ["As", 0.375, 0.375, 0.1323], ["As", 0.125, 0.625, 0.1323], ["As", 0.375, 0.875, 0.1323], ["As", 0.625, 0.125, 0.1323], ["As", 0.875, 0.375, 0.1323], ["As", 0.625, 0.625, 0.1323], ["As", 0.875, 0.875, 0.1323], ["In", 0.0029, 0.9981, 0.0881], ["In", 0.2513, 0.2482, 0.0873], ["In", 0.0033, 0.5, 0.0869], ["In", 0.247, 0.7529, 0.0877], ["In", 0.5014, 0.9976, 0.0864], ["In", 0.7499, 0.2511, 0.0916], ["In", 0.4925, 0.5053, 0.0896], ["In", 0.7503, 0.7516, 0.0883], ["As", 0.1327, 0.3777, 0.0412], ["As", 0.3835, 0.1308, 0.0421], ["As", 0.1249, 0.8757, 0.0434], ["As", 0.3742, 0.6297, 0.0441], ["As", 0.6102, 0.3617, 0.0519], ["As", 0.8753, 0.1311, 0.0493], ["As", 0.6232, 0.8643, 0.041], ["As", 0.8868, 0.6397, 0.0431], ["In", 0.9936, 0.2521, 0.0041], ["In", 0.2486, 0.0085, 0.0026], ["In", 0.0151, 0.7537, 0.9931], ["In", 0.2788, 0.4894, 0.9983], ["In", 0.5134, 0.247, 0.9945], ["In", 0.7587, 0.9999, 0.007], ["In", 0.5061, 0.7318, 0.9951], ["In", 0.7394, 0.5035, 0.0216], ["O", 0.6477, 0.0994, 0.9793], ["O", 0.07, 0.9246, 0.5726], ["O", 0.9735, 0.5831, 0.7957], ["O", 0.6783, 0.0505, 0.5425], ["O", 0.2043, 0.1943, 0.6931], ["Si", 0.9693, 0.3818, 0.5699], ["O", 0.481, 0.9472, 0.5939], ["O", 0.9321, 0.3891, 0.8228], ["O", 0.8115, 0.9669, 0.9259], ["O", 0.7977, 0.2251, 0.6723], ["Si", 0.6091, 0.4351, 0.7427], ["O", 0.6517, 0.5598, 0.7376], ["O", 0.8265, 0.8469, 0.8095], ["Si", 0.7806, 0.4255, 0.6275], ["Si", 0.5588, 0.8988, 0.7234], ["Si", 0.7092, 0.212, 0.6376], ["Si", 0.418, 0.921, 0.8394], ["O", 0.39, 0.8531, 0.4533], ["Si", 0.2363, 0.2993, 0.6672], ["Si", 0.9293, 0.925, 0.9432], ["O", 0.4351, 0.7783, 0.9454], ["O", 0.251, 0.5723, 0.5148], ["B", 0.3352, 0.4761, 0.8306], ["Si", 0.1412, 0.5941, 0.9392], ["O", 0.6926, 0.8025, 0.8572], ["O", 0.3734, 0.1656, 0.4971], ["Si", 0.3708, 0.5902, 0.5332], ["O", 0.0973, 0.5068, 0.8513], ["O", 0.4257, 0.515, 0.6544], ["Si", 0.9674, 0.9438, 0.5438], ["Si", 0.5818, 0.0858, 0.9381], ["O", 0.3139, 0.2516, 0.6327], ["Si", 0.064, 0.678, 0.7875], ["O", 0.1977, 0.1362, 0.5251], ["O", 0.2976, 0.3882, 0.6943], ["O", 0.9168, 0.2098, 0.8664], ["B", 0.7516, 0.0038, 0.8949], ["O", 0.2339, 0.7677, 0.485], ["Si", 0.8821, 0.268, 0.8257], ["O", 0.2407, 0.0252, 0.743], ["O", 0.4435, 0.9391, 0.7412], ["O", 0.2825, 0.401, 0.8078], ["O", 0.4345, 0.4528, 0.8465], ["O", 0.6945, 0.9576, 0.6118], ["Si", 0.147, 0.823, 0.5827], ["O", 0.3565, 0.1693, 0.8766], ["B", 0.1213, 0.4548, 0.6245], ["B", 0.2451, 0.1829, 0.8752], ["O", 0.1789, 0.7039, 0.6897], ["O", 0.4981, 0.8226, 0.8264], ["O", 0.7215, 0.4728, 0.5038], ["O", 0.5434, 0.3033, 0.5167], ["Si", 0.419, 0.6077, 0.6213], ["Si", 0.7521, 0.039, 0.5807], ["O", 0.6382, 0.3845, 0.9602], ["O", 0.0276, 0.2696, 0.554], ["O", 0.9907, 0.2053, 0.9398], ["Si", 0.8699, 0.813, 0.7673], ["Si", 0.9178, 0.2689, 0.9073], ["Si", 0.5322, 0.51, 0.8713], ["O", 0.5503, 0.6384, 0.8637], ["O", 0.1739, 0.5472, 0.6371], ["Si", 0.6642, 0.6837, 0.7527], ["O", 0.341, 0.5927, 0.7208], ["Si", 0.7685, 0.3793, 0.9518], ["O", 0.1971, 0.231, 0.8437], ["O", 0.2302, 0.3133, 0.5632], ["B", 0.309, 0.1419, 0.5287], ["O", 0.62, 0.628, 0.4661], ["O", 0.3689, 0.5718, 0.5792], ["O", 0.9181, 0.439, 0.5318], ["O", 0.8376, 0.369, 0.9916], ["Si", 0.7763, 0.9998, 0.7255], ["Si", 0.6323, 0.336, 0.8273], ["O", 0.7911, 0.7199, 0.7488], ["O", 0.5098, 0.9747, 0.9375], ["Si", 0.1738, 0.1395, 0.7346], ["O", 0.378, 0.2024, 0.8029], ["O", 0.8113, 0.6678, 0.4938], ["O", 0.3528, 0.9182, 0.5264], ["Si", 0.0922, 0.1114, 0.9365], ["O", 0.1341, 0.3585, 0.6448], ["O", 0.1552, 0.666, 0.978], ["O", 0.5446, 0.642, 0.611], ["O", 0.145, 0.7304, 0.5491], ["Si", 0.2452, 0.6838, 0.7293], ["O", 0.5934, 0.5801, 0.9836], ["B", 0.7676, 0.8737, 0.8414], ["O", 0.6132, 0.1272, 0.6507], ["Si", 0.3754, 0.9254, 0.5728], ["O", 0.6657, 0.0717, 0.9013], ["O", 0.2093, 0.4824, 0.9452], ["Si", 0.5064, 0.3977, 0.5464], ["Si", 0.4458, 0.1634, 0.8409], ["O", 0.8704, 0.3674, 0.6], ["Si", 0.9315, 0.1822, 0.7476], ["O", 0.7939, 0.2775, 0.9237], ["O", 0.6982, 0.3551, 0.7229], ["O", 0.8696, 0.9151, 0.7385], ["O", 0.9397, 0.1944, 0.7937], ["O", 0.3752, 0.8973, 0.8827], ["O", 0.7652, 0.159, 0.5999], ["Si", 0.5388, 0.477, 0.9603], ["O", 0.4529, 0.4941, 0.5172], ["O", 0.6576, 0.9676, 0.7442], ["O", 0.4902, 0.4325, 0.7219], ["O", 0.6608, 0.6439, 0.5463], ["O", 0.898, 0.5614, 0.8681], ["Si", 0.1443, 0.2601, 0.5317], ["O", 0.7947, 0.2718, 0.5001], ["O", 0.151, 0.3168, 0.49], ["O", 0.9972, 0.7784, 0.7694], ["Si", 0.2635, 0.2693, 0.8048], ["O", 0.2958, 0.949, 0.9511], ["O", 0.5505, 0.9588, 0.4906], ["Si", 0.84, 0.7966, 0.5001], ["Si", 0.5932, 0.7363, 0.8368], ["O", 0.5578, 0.1724, 0.457], ["O", 0.12, 0.756, 0.6214], ["Si", 0.9738, 0.5081, 0.8339], ["Si", 0.4752, 0.2452, 0.4822], ["Si", 0.4013, 0.899, 0.9296], ["O", 0.1229, 0.7099, 0.8282], ["O", 0.8189, 0.1167, 0.7401], ["O", 0.4306, 0.3423, 0.5785], ["Si", 0.811, 0.3319, 0.6997], ["O", 0.9677, 0.39, 0.9058], ["O", 0.7513, 0.2792, 0.8224], ["O", 0.0652, 0.6332, 0.4813], ["O", 0.9119, 0.9444, 0.9894], ["O", 0.0069, 0.5758, 0.9367], ["Si", 0.6371, 0.5771, 0.586], ["O", 0.9331, 0.8178, 0.5314], ["O", 0.414, 0.7112, 0.519], ["Si", 0.3206, 0.9254, 0.7586], ["O", 0.8723, 0.996, 0.5697], ["O", 0.3239, 0.929, 0.8057], ["Si", 0.3311, 0.2604, 0.5871], ["O", 0.5966, 0.4588, 0.571], ["O", 0.3536, 0.1409, 0.5656], ["O", 0.1804, 0.6538, 0.8993], ["O", 0.7492, 0.0394, 0.4703], ["O", 0.439, 0.4154, 0.9826], ["O", 0.9584, 0.798, 0.9392], ["O", 0.8321, 0.4358, 0.6709], ["O", 0.6334, 0.68, 0.7976], ["O", 0.1797, 0.1486, 0.905], ["O", 0.6768, 0.3395, 0.6292], ["O", 0.5512, 0.2419, 0.8434], ["Si", 0.6499, 0.9971, 0.6534], ["O", 0.9129, 0.3029, 0.728], ["O", 0.8846, 0.4216, 0.4567], ["Si", 0.1994, 0.675, 0.6453], ["O", 0.7828, 0.9729, 0.8584], ["O", 0.5829, 0.7687, 0.7303], ["O", 0.131, 0.1219, 0.9809], ["O", 0.029, 0.0002, 0.9256], ["O", 0.7425, 0.5458, 0.6122], ["O", 0.9936, 0.0106, 0.5052], ["O", 0.5053, 0.5031, 0.9167], ["O", 0.7288, 0.8591, 0.5121], ["O", 0.3298, 0.6966, 0.636], ["O", 0.8691, 0.8347, 0.4561], ["O", 0.4838, 0.0371, 0.8382], ["O", 0.5083, 0.1951, 0.9384], ["O", 0.0418, 0.1204, 0.7336], ["O", 0.7616, 0.9948, 0.6795], ["O", 0.5955, 0.3916, 0.7866], ["Si", 0.3883, 0.4841, 0.6984], ["Si", 0.3587, 0.8163, 0.4966], ["Si", 0.6982, 0.6018, 0.5036], ["O", 0.2929, 0.5775, 0.8381], ["O", 0.411, 0.3423, 0.4584], ["Si", 0.1623, 0.6709, 0.5081], ["Si", 0.9182, 0.5134, 0.911], ["O", 0.2834, 0.8029, 0.7451], ["O", 0.6372, 0.4346, 0.8594], ["O", 0.5613, 0.9249, 0.6771], ["O", 0.1584, 0.6323, 0.7593], ["Si", 0.6735, 0.9793, 0.5034], ["O", 0.2658, 0.8783, 0.591], ["Si", 0.8329, 0.3969, 0.4983], ["O", 0.8011, 0.4982, 0.9329], ["O", 0.0584, 0.4598, 0.5918], ["O", 0.1961, 0.2337, 0.767], ["Si", 0.1757, 0.6148, 0.8551]]}, "definitions": "The barrier for holes is the channel's valence edge less the insulator's, and that for electrons is the insulator's conduction edge less the channel's. By our own rule, the glass's valence edge passes over one filled level for every 20 anions, which in oxides usually puts it 0.2 to 0.7 eV under the highest, and with nitrogen can put it further. Its conduction edge passes over up to as many empty levels that are spread over fewer than ten atoms.", "run_times": ["r²SCAN and HSE06 on the channel's crystal in our DFT code (8 atoms): 52 s on 16 vCPUs (AMD EPYC).", "melt, quench and vibrations of the glass with PET-MAD, 6 runs (118 atoms): 2,269 to 2,342 s each on 4 vCPUs (AMD EPYC).", "r²SCAN relaxation of the glass in our DFT code, 6 runs (118 atoms): 123 to 298 s each on 16 vCPUs (AMD EPYC).", "levels of the glass in our DFT code, once with HSE06 and twice with dielectric-dependent PBE0, 6 runs (118 atoms): 240 to 403 s each on 16 vCPUs (AMD EPYC, Intel Xeon).", "melt and quench of the insulator on the channel with PET-MAD, 10 runs (274 atoms): 779 to 1,994 s each on 16 vCPUs (AMD EPYC, Intel Xeon).", "r²SCAN relaxation of the stack in our DFT code, 10 runs (274 atoms): 338 to 673 s each on 16 vCPUs (AMD EPYC, Intel Xeon)."]}